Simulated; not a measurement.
{"film": "amorphous In–W–Zn oxide (In:W:Zn = 3:1:2)", "defect": "one added H", "series": "Added H atoms in amorphous In–W–Zn oxide (In:W:Zn = 3:1:2), from site to site", "method": "Plane-wave PAW DFT in our DFT code, at the one k-point (¼, ¼, ¼) and at the film's own fixed lattice. r²SCAN found the structures, with the middle of a smooth cutoff at 330 eV in the searches and then at 540 eV. HSE06, DD-PBE0 and HISS are single points at those structures, at 510 eV. DD-PBE0 has 1/ε∞ = 0.254 of exact exchange, by the film's calculated ε∞, and HISS is a double range-separated hybrid. An even number of electrons was relaxed without spin, and then tested for a lower magnetic state in r²SCAN, but in the hybrids' single points only at saddles with a narrow gap, and where W has about a fifth or more of r²SCAN's highest filled level. \"HSE06, relaxed\" is no single point, but has each structure converged again in HSE06. At each charge DFT relaxed starting structures about the site, and for a full shell that stayed there a learned potential proposed more. The lowest form at the site was taken, which needn't be the lowest in the cell. Where hops were searched, it then settled, step by step, into any lower minimum that it reaches with its electrons kept, either over less than 0.2 eV or, if that minimum is no hop away, by a way no higher than its lowest hop. Values are for the settled form unless they say otherwise. No search was made for single electrons on one or two W ions, which r²SCAN may not hold. H was searched throughout one sphere, of radius 3.5 Å about an O, so its forms lie at different places. At +1 it's a hydroxyl. At −1 it was searched as H⁻ on metal, and separately as a hydroxyl beside two electrons that metals trap within 4.2 Å of the H, and a level takes the lower of those in each method unless it says otherwise. That second search mostly began by drawing two metals together as the O between them made way, or by making room for a lone pair on any Sn, Sb or Ge. It had no learned potential, hops or settling, so how fast its form arises is unknown, and charge 0 wasn't started from it. A formation energy has the Fermi level at the conduction edge, counts O from ½O₂ and H from ½H₂ at rest, and has Kumagai and Oba's correction for a charge's images. A level (q/q′) is the Fermi level at which those charges tie. Levels are counted from the same method's conduction edge in the perfect cell, with its atoms at rest, so a negative one is in the gap and a positive one in the band. That edge is at Γ, from a 2×2×2 mesh. Electrons that spread over more than a quarter of the atoms are the band's, and give no value. Atoms' shares and charges, lengths and harmonic wavenumbers are r²SCAN's. A free energy adds the ideal gas and three modes for each atom that comes or goes, and no other change in the film's vibrations or edges. To see whether the glass itself had relaxed, each full shell's form was undone, with any missing O put back in the best of up to 25 holes. A form one hop away wasn't, and may include such a gain. It's the end of one of the lowest few hops, and others may end lower. A metal counts as bonded to O and to H within 2.65 and 2.45 Å for In, 2.55 and 2.25 Å for W and 2.5 and 2.25 Å for Zn. A bond to O is broken or made if it passes that by 0.15 Å on both sides. Coordinates are in Å from the O, the vacant site, the H or the middle of two H.", "film's_making": "The film is modelled by 6 cubic and periodic cells of 155 atoms, with no surface and no hydrogen of their own. They're fully oxidised (In at +3, W at +6, Zn at +2), so no cation dopes them, and they have no carriers. A learned potential cooled each from a melt, at 30 K/ps from 1,900 to 700 K, at no pressure. Its cations began mixed at random, and cells so small can't show whether they would separate. r²SCAN relaxed the cells to zero pressure, though a cube keeps a shear stress, mostly of 1 to 2 GPa, and aged them: it put a vacancy (neutral, and +2) or a proton at each O, or a hydride beside each metal atom, relaxed, undid that and relaxed again, and kept forms that were over 0.04 eV lower with no O–O or metal–metal bond. A wider search can still find lower ones. A sputtered or ALD film isn't made so, and its structure may differ.", "known_errors": "A random sample of defects was repeated, across some tens of amorphous oxides of In or Sn with various other cations. At the same structures, 34 r²SCAN levels differed in VASP by 0.03 eV, and 70 formation energies by 0.05 (root mean squares; 2 and 4% of the gap). From each method's conduction edge, 136 levels lay on average 0.53 eV higher in r²SCAN than in the RPA with G₀W₀'s edge, and 0.38 higher in HSE06 (20 and 14% of G₀W₀'s gap). DD-PBE0's and HISS's differed from the RPA's by 2 and 4% of it (root mean squares), though their gaps are 19 and 23% wider. None of those was a one-electron level, or that of a hydroxyl's own search. At 16 sites in ten oxides with other cations than In, Ga and Zn, about 50% more starts were added to r²SCAN's search for a hydroxyl at −1. Fourteen kept their energy within 0.05 eV. One came out 0.09 eV higher, and one 0.74 lower, which lowers its level by about a third of r²SCAN's gap. The following tests are of the same methods in amorphous In–Ga–Zn oxides. At 34 sites r²SCAN's search was repeated with twice the effort and another seed. Of their 60 forms, 49 kept their energy within 0.05 eV. Seven came out lower, by up to 0.4 eV (about 30% of r²SCAN's gap), and four higher, by up to 0.75. Forms in five compositions were relaxed again in cells eight times as large, in r²SCAN at the lower cutoff and with no new search. Some bare vacancies then gave their electrons to the band, and fell by 0.4 to 1.5 eV (30% of r²SCAN's gap or more), so the small cell can hold forms that a film wouldn't. They were all three neutral ones whose filled level lay within 0.3 eV of the conduction edge, three of 13 from there to 0.7, and seven of nine at +1 within 0.6, but none of 13 deeper forms. With electrons kept at the defect, 39 levels moved by 0.05 eV (root mean square; 4% of that gap), and 81 formation energies by 0.06, but 20 others, in which more than five atoms move over 0.5 Å, by 0.18 (15%). Those tests were made before the hydroxyl was searched at −1. With about twice the starts its energy stayed within 0.05 eV at 17 of 24 sites, fell at six, by up to 0.3 eV (about 25% of r²SCAN's gap), and rose at one, by 0.4. A site then also starts from the whole cell's other minima, which lowered about one in eight, by a median of 0.3 eV and up to 1.2. Others may be missed by as much. In cells eight times as large, 20 forms with two electrons trapped beside one H were relaxed again too. Five of the nine whose filled level lay over r²SCAN's conduction edge or within 0.3 eV of it gave them to the band, but none of 11 deeper ones. With their electrons kept, their levels moved by 0.05 eV (root mean square; 3% of r²SCAN's gap). With the hydroxyl, 13 r²SCAN levels differed in VASP by 0.02 eV (2% of the gap), and 11 lay on average 0.57 eV over the RPA's, HSE06's 0.36 over, DD-PBE0's 0.04 under and HISS's 0.06 over (19, 12, 1 and 2% of G₀W₀'s gap). The correction for images puts its whole charge at the H, which by a model of two point charges lowers its level by about 0.02 eV.", "lab_check": "Nothing that this method gives for defects in this film has been checked against measurements. Against six measured amorphous oxides with Sn or Mg, HSE06's gaps were on average 31% too narrow, and HISS's and DD-PBE0's 12 and 15% off (root mean squares). What follows is of the same method in oxides of In, Ga and Zn alone. We found no measured thermodynamic level or formation energy of this defect in an amorphous film, so those and their trends with composition are unchecked. r²SCAN and HSE06 make H a shallow donor in crystalline ZnO, In₂O₃ and β-Ga₂O₃, as H or muonium is observed to be, while DD-PBE0 and HISS put its (+1/−1) level 0.3 eV under β-Ga₂O₃'s conduction edge. In dense amorphous InGaZnO₄ each method makes the lowest H⁺ stabler than the lowest H⁻ up to the conduction edge, in all eight cells, and in HSE06 no neutral atom was stable at any of 58 sites, as measured carriers and muons imply. A hydroxyl beside two trapped electrons, which was searched after that check, is stabler than the cell's lowest H⁺ at the edge in one of them in DD-PBE0 and HISS, and in none in r²SCAN or HSE06. With no bar set, H⁻'s filled level there (at the 50 or so sites where it stood out from the valence band) was on average 27% shallower in HSE06 than a measured state that grows with H but may be OH's, and 3 to 6% deeper in HISS and DD-PBE0. Five of hydrogen's harmonic wavenumbers in crystalline ZnO and In₂O₃ were 5.3% from measured ones in r²SCAN (root mean square, with the stretches' anharmonicity taken out), which just misses our bar of 5%. HSE06's gap of amorphous InGaZnO₄ is 21% under measured ones, and DD-PBE0's and HISS's are 8 to 9% over.", "cell": {"atoms": "In30 W10 Zn20 O95", "side_Å": 12.64, "film's_density_g/cm³": 6.67}, "site": "cell 2, site 154, an O that was chosen at random, apart from its cell's others", "cell's_gap_eV": {"r²SCAN": 1.74}, "calculated_static_permittivity_in_the_correction": 18.7, "charges": [{"charge": "+1", "starting_structures": "52, of which 5 went to another place or bonding", "hydrogen_is": "a hydroxyl", "hydrogen": [{"nearest_O_Å": 0.984, "next_O_Å": 1.76, "between_those_O_Å": 2.74, "nearest_O's_metals": "In at 2.19 Å (5 O), In at 2.22 Å (6 O), In at 2.44 Å (6 O)", "Bader_charge_e": 0.61}], "from_the_chosen_site_Å": 1.24, "film's_change": {"furthest_move": "O by 0.74 Å", "move_over_0.5_Å": "2 O", "bonds_broken": "3 In–O and 1 Zn–O", "bonds_made": "1 In–O"}, "atoms_within_3.5_Å_xyz": "H 0.00 0.00 0.00; O -0.74 0.56 -0.33; O 1.46 -0.91 0.39; O 1.88 1.20 -1.23; In -0.88 -0.24 -2.39; In -1.65 1.16 1.58; O -0.87 -0.60 2.41; W 2.78 0.32 0.21; In 0.37 2.62 -0.98; In 0.73 -1.86 2.13; O -0.02 2.72 1.34; O 2.23 1.52 1.44; O -1.41 -2.28 -1.84; O -0.33 1.82 -2.79", "H's_wavenumbers_cm⁻¹": [3354, 1111, 861], "formation_energy_eV": {"r²SCAN": -0.6}, "of_which_the_images'_correction_in_r²SCAN_eV": 0.07}, {"charge": "0", "searched_without": "any start from the hydroxyl beside trapped electrons, which with one electron may be a form too, and the lowest", "starting_structures": "2, of which 2 gave electrons to the conduction band", "no_form": "r²SCAN found none here, and the hybrids weren't tried."}, {"charge": "−1", "searched_as": "H⁻ on metal", "starting_structures": "45, of which 5 went to another place or bonding and 5 gave electrons to the conduction band", "hydrogen_is": "H on metal", "hydrogen": [{"nearest_O_Å": 2.8, "its_metals": "Zn at 1.66 Å (3 O), In at 1.90 Å (4 O)", "Bader_charge_e": -0.41}], "from_the_chosen_site_Å": 3.73, "film's_change": {"furthest_move": "O by 1.97 Å", "move_over_0.5_Å": "9 O, 1 W, 3 In and 2 Zn", "bonds_broken": "2 In–O, 1 W–O and 4 Zn–O", "bonds_made": "5 In–O, 1 W–O and 2 Zn–O"}, "atoms_within_3.5_Å_xyz": "H 0.00 0.00 0.00; Zn -0.05 -1.03 -1.30; In 1.53 0.71 0.89; O -2.19 1.71 0.36; O 1.50 -2.19 -0.97; O -0.33 0.25 -2.83; O 0.57 2.32 1.71; O 2.61 1.12 -0.89; O 2.11 -0.97 1.91; O 0.12 -2.93 1.47; O -0.90 -2.69 -1.87; O -1.38 0.25 3.17", "H's_wavenumbers_cm⁻¹": [1538, 941, 563], "formation_energy_eV": {"r²SCAN": 0.0}, "of_which_the_images'_correction_in_r²SCAN_eV": 0.06}, {"charge": "−1", "searched_as": "a hydroxyl beside two trapped electrons", "starting_structures": "101, of which 37 gave electrons to the conduction band, 27 went to another place or bonding and 3 trapped their charge elsewhere in the film", "hydrogen_is": "a hydroxyl", "hydrogen": [{"nearest_O_Å": 0.979, "next_O_Å": 1.71, "between_those_O_Å": 2.65, "nearest_O's_metals": "In at 2.21 Å (3 O), In at 2.27 Å (6 O), Zn at 2.27 Å (5 O)", "Bader_charge_e": 0.6}], "trapped_electrons": {"of_the_highest_filled_level": "In with 3 O has 28% (and gains 0.82 e), In with 5 O has 7% (and gains 0.18 e)", "closest_of_those_metals": "In–In at 2.90 Å, against 3.95 in the perfect film"}, "from_the_chosen_site_Å": 3.45, "film's_change": {"furthest_move": "O by 1.76 Å", "move_over_0.5_Å": "4 O and 2 In", "bonds_broken": "5 In–O and 1 Zn–O", "bonds_made": "1 In–O, 1 W–O and 1 Zn–O"}, "atoms_within_3.5_Å_xyz": "H 0.00 0.00 0.00; O 0.40 0.10 -0.89; O -0.77 0.34 1.48; In 1.37 2.05 -0.48; In 2.10 -1.40 -0.82; In -2.53 -0.57 0.54; Zn -0.50 -1.44 -2.29; O 2.68 -0.19 0.81; O -2.26 -1.22 -1.53; O 0.71 -2.98 -0.21; W -0.88 1.72 2.64; O 1.47 -1.80 2.34; O -2.04 -2.52 0.98; O -3.20 1.12 -0.35; O -0.20 3.40 -0.58; In -0.13 -3.03 1.71", "H's_wavenumbers_cm⁻¹": [3439, 1016, 866], "trapped_electrons'_Kohn–Sham_level_eV": {"r²SCAN": -0.82}, "formation_energy_eV": {"r²SCAN": -0.22}, "of_which_the_images'_correction_in_r²SCAN_eV": 0.05, "relaxed_at_+1,_in_r²SCAN_at_the_lower_cutoff": {"over_the_form_given_at_+1_eV": 0.67, "film's_furthest_atom_from_its_first_place_Å": 1.18}}], "level_(+1/−1)_from_the_conduction_edge_eV": {"r²SCAN": 0.19}, "that_level_with_each_form_at_−1_eV": {"searched as H⁻ on metal": {"r²SCAN": 0.3}, "searched as a hydroxyl beside two trapped electrons": {"r²SCAN": 0.19}}, "stable_charge_at_the_conduction_edge,_before_any_hop": {"r²SCAN": "+1"}, "those_methods_agree_on_it": false, "notes": ["In the first form at −1, it settled outside the places or the bonding that were searched, and the values are for where it went.", "In the first form at −1, the film doesn't go back once the defect is undone, but in r²SCAN stays 0.06 eV over where it began.", "HSE06's relaxation of the perfect film moved an atom by 0.5 Å, so its formation energies may include a change of the film's own.", "In the second form at −1, the film doesn't go back once the defect is undone, but in r²SCAN stays 0.09 eV over where it began."], "note_on_the_runs": "A run of rough relaxations has up to four, with the time of all and the steps of the longest.", "run_times": ["rough r²SCAN relaxations of a search, in our DFT code, 61 runs (155 to 156 atoms): 56 to 2,033 s each on 4 vCPUs (AMD EPYC, AMD EPYC 9755, Intel Xeon).", "relaxations with a learned potential, and not DFT, 2 runs (156 atoms): 6 to 8 s each on one shared H100.", "r²SCAN relaxation and single point, in our DFT code, 7 runs (155 to 156 atoms): 272 to 467 s each on 8 vCPUs (AMD EPYC, AMD EPYC 9755, Intel Xeon).", "single points in HSE06, DD-PBE0, HISS, with the search for lower states, in our DFT code, 4 runs (155 to 156 atoms): 42 to 55 s each on one H100.", "HSE06 relaxation and single point, in our DFT code, 4 runs (155 to 156 atoms): 24 to 35 s each on one H100.", "r²SCAN force constants by finite differences, in our DFT code, 3 runs (156 atoms): 239 to 429 s each on 8 vCPUs (AMD EPYC, Intel Xeon).", "the molecule H₂ in each method, in our DFT code (2 atoms): 42 s on one H200.", "single points in r²SCAN, HSE06, DD-PBE0, HISS, with the search for lower states, in our DFT code (155 atoms): 145 s on one H100.", "single points in HSE06, with the search for lower states, in our DFT code (155 atoms): 40 s on one H100."]}